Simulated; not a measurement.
{"material": "ScAg on 6H-SiC(0001)", "family": "contacts to silicon carbide", "design": {"semiconductor": "6H-SiC", "face": "(0001)", "contact": "ScAg"}, "name": "ScAg on 6H-SiC(0001)", "semiconductor": "6H-SiC", "semiconductor_face": "(0001)", "contact": "ScAg", "contact_structure": "relaxed from COD 1509537", "contact_space_group": "Pm-3m", "spin": "none, so any magnetic order is left out", "terminating_element": null, "segregated_element": null, "method": "Periodic cells of alternating semiconductor and contact, each with two interfaces and its own orientation of the contact, which takes the strain. The learned potential PET-MAD chose each cell's endings and arrangement. Our DFT code then relaxed all but the semiconductor's middle in r²SCAN (PAW, 480 eV). A barrier joins r²SCAN's Fermi level to the bulk's HSE06 band edges through the electrostatic potential in that middle, with spin–orbit coupling in the valence edge. It is the named face's, and the interface energy is the mean of that face's and the opposite one's. The interface energy is against the bulk semiconductor and the strained contact, whose strain energy is the learned potential's, at the chemical potentials given, which are in the middle of any range that is left free, and against the pure element for any added atoms. That with no reservoir has each cell at the potentials that favour it least, of those that the two crystals allow. A relaxation has settled once its forces are under 0.12 eV/Å and the next step promises under 0.03 eV, or once they are under 0.35 eV/Å and two steps have gained under 0.03 eV.", "check_against_measurements": {"summary": "This method failed its comparison with measurements on such contacts. Against 8 published barriers of cleanly laid or reacted contacts on bare 6H-SiC, it was 0.39 eV off (root mean square), and 0.18 eV too high on average. Seven more, on oxygen-covered 3C-SiC, were 0.71 eV too low. Over all 15, the difference between two contacts was 0.51 eV off, which is worse than the 0.41 eV of predicting none, and had the right sign in only 12 of 23 pairs that differ by 0.2 eV or more. Most compounds, and interface energies, are unchecked. The calculated gaps are 0.11 to 0.14 eV under the measured ones in Hara's thesis (Kyoto University). So these values are this method's, and aren't known to be a real contact's.", "properties": {}}, "notes": ["on this polar face the barrier is rough, as the potential's slope in the semiconductor's middle is followed in a straight line to the face", "every interface is clean and at 0 K; the search lets the outer 3 to 4 Å of each crystal mix, which for a reactive metal can take up most or all of the contact, as that may be only 11 Å thick", "the search is short and can miss the lowest arrangement, and the barriers have no image lowering or band bending", "the k-mesh is shifted to leave out the zone's centre, so states at a band's very edge aren't sampled; a negative barrier means that the Fermi level lies in the band, and its size is rough", "VASP supplied the band edges' small steps from the k-mesh to the true extrema, and the spin–orbit shift", "the search could add or remove outer atoms, so the element that meets the contact needn't be the one that usually ends this face"], "caution": "Some of these results are doubtful; see the notes after them.", "electron_barrier_eV": 1.21, "hole_barrier_eV": 1.7, "hse06_band_gap_eV": 2.91, "interface_energy_J_per_m2": 0.96, "interface_energy_with_no_reservoir_J_per_m2": 1.14, "values_are": "means over the cells", "cells_without_a_result": 0, "barrier_standard_error_eV": 0.23, "barrier_standard_error_is": "from these cells' scatter", "chemical_potentials_against_the_elements_eV": {"Si": -0.36, "C": -0.36, "Sc": -0.29, "Ag": -0.29}, "cells": [{"contact_face": "(110)", "contact_strains_percent": [6.1, -6.4], "area_angstrom2": 65.6, "formula": "C72Ag22Sc26Si72", "electron_barrier_eV": 0.87, "hole_barrier_eV": 2.03, "interface_energy_J_per_m2": 0.79, "rough_electron_barrier_at_the_opposite_face_eV": 0.84, "k_mesh": [4, 4, 1], "largest_force_eV_per_angstrom": 0.097, "relaxation_settled": true, "thickest_mixed_layer_angstrom": 0.0, "contact_atoms": 48, "contact_atoms_over_3.6_angstrom_from_the_semiconductors": 32, "structure_from_the_learned_potential": {"lattice_angstrom": [[-6.153, 0.0, 0.0], [3.077, -10.658, 0.0], [-1.867, 3.662, 37.198]], "species": ["Sc", "Sc", "Sc", "Sc", "Ag", "Ag", "Ag", "Ag", "Ag", "Ag", "Ag", "Sc", "Sc", "Sc", "Sc", "Sc", "C", "C", "C", "C", "C", "C", "C", "C", "Si", "Si", "Si", "Si", "Si", "Si", "Si", "Si", "C", "C", "C", "C", "C", "C", "C", "C", "Si", "Si", "Si", "Si", "Si", "Si", "Si", "Si", "C", "C", "C", "C", "C", "C", "C", "C", "Si", "Si", "Si", "Si", "Si", "Si", "Si", "Si", "C", "C", "C", "C", "C", "C", "C", "C", "Si", "Si", "Si", "Si", "Si", "Si", "Si", "Si", "C", "C", "C", "C", "C", "C", "C", "C", "Si", "Si", "Si", "Si", "Si", "Si", "Si", "Si", "C", "C", "C", "C", "C", "C", "C", "C", "Si", "Si", "Si", "Si", "Si", "Si", "Si", "Si", "C", "C", "C", "C", "C", "C", "C", "C", "Si", "Si", "Si", "Si", "Si", "Si", "Si", "Si", "C", "C", "C", "C", "C", "C", "C", "C", "Si", "Si", "Si", "Si", "Si", "Si", "Si", "Si", "C", "C", "C", "C", "C", "C", "C", "C", "Si", "Si", "Si", "Si", "Si", "Si", "Si", "Si", "Sc", "Sc", "Sc", "Sc", "Sc", "Ag", "Ag", "Ag", "Ag", "Ag", "Sc", "Sc", "Ag", "Ag", "Sc", "Sc", "Ag", "Ag", "Ag", "Ag", "Sc", "Sc", "Sc", "Sc", "Ag", "Ag", "Ag", "Ag", "Sc", "Sc", "Sc", "Sc"], "cartesian_positions_angstrom": [[0.918, -6.527, -14.92], [-0.891, -3.822, -14.838], [-2.977, -9.103, -14.834], [-4.079, -1.202, -14.783], [-1.048, -0.994, -14.698], [0.02, -9.217, -14.549], [-2.139, -6.39, -14.628], [-3.928, -4.016, -14.522], [-1.984, -2.614, -12.629], [1.707, -7.971, -12.606], [-0.101, -5.318, -12.587], [-4.84, -2.717, -11.994], [-1.408, -7.918, -12.032], [-0.005, -0.038, -12.067], [-3.055, -0.028, -12.001], [-3.079, -5.305, -11.961], [-1.535, -9.751, -10.47], [-4.606, -4.425, -10.43], [-3.048, -7.074, -10.438], [1.55, -9.831, -10.424], [-3.113, -1.762, -10.404], [0.011, -1.777, -10.397], [-1.58, -4.456, -10.375], [-0.016, -7.124, -10.388], [1.505, -6.227, -9.794], [-3.102, -8.856, -9.794], [-0.047, -3.587, -9.766], [0.045, -8.882, -9.757], [-3.073, -3.522, -9.734], [-1.536, -0.949, -9.739], [-4.626, -0.875, -9.722], [-1.513, -6.204, -9.718], [-3.076, -8.881, -7.898], [1.542, -6.215, -7.894], [-0.001, -3.555, -7.876], [0.002, -8.892, -7.875], [-1.542, -0.898, -7.859], [-3.084, -3.547, -7.854], [-4.618, -0.876, -7.851], [-1.538, -6.221, -7.845], [1.541, -7.989, -7.246], [-1.538, -8.0, -7.238], [-3.081, -5.329, -7.234], [0.006, -5.332, -7.232], [3.069, -10.652, -7.235], [-4.622, -2.664, -7.23], [-1.539, -2.672, -7.222], [-3.073, -0.002, -7.225], [-1.54, -7.998, -5.35], [-3.08, -5.33, -5.346], [-4.619, -2.663, -5.344], [1.539, -7.993, -5.355], [0.002, -5.329, -5.345], [-1.538, -2.667, -5.34], [-3.077, -0.001, -5.342], [-0.004, 0.003, -5.348], [-3.078, -8.88, -4.717], [1.538, -6.218, -4.716], [-0.0, -3.554, -4.714], [0.001, -8.881, -4.718], [-1.539, -6.218, -4.72], [-3.079, -3.554, -4.716], [-4.617, -0.886, -4.717], [-1.538, -0.889, -4.715], [-3.077, -8.882, -2.831], [1.538, -6.217, -2.831], [0.0, -3.553, -2.831], [0.0, -8.882, -2.831], [-1.538, -6.217, -2.831], [-3.077, -3.553, -2.831], [-4.615, -0.888, -2.831], [-1.538, -0.888, -2.831], [1.538, -9.77, -2.204], [0.0, -7.105, -2.204], [-1.538, -4.441, -2.204], [-1.538, -9.77, -2.204], [-3.077, -7.105, -2.204], [-4.615, -4.441, -2.204], [0.0, -1.776, -2.204], [-3.077, -1.776, -2.204], [1.538, -9.77, -0.317], [0.0, -7.105, -0.317], [-1.538, -4.441, -0.317], [-1.538, -9.77, -0.317], [-3.077, -7.105, -0.317], [-4.615, -4.441, -0.317], [0.0, -1.776, -0.317], [-3.077, -1.776, -0.317], [-1.538, -7.993, 0.314], [-3.077, -5.329, 0.314], [-4.615, -2.664, 0.314], [1.538, -7.993, 0.314], [0.0, -5.329, 0.314], [-1.538, -2.664, 0.314], [-3.077, 0.0, 0.314], [0.0, 0.0, 0.314], [-1.538, -7.993, 2.206], [-3.077, -5.329, 2.206], [-4.615, -2.664, 2.206], [1.538, -7.993, 2.206], [0.0, -5.329, 2.206], [-1.538, -2.664, 2.206], [-3.077, 0.0, 2.206], [0.0, 0.0, 2.206], [1.538, -9.77, 2.831], [0.0, -7.105, 2.831], [-1.538, -4.441, 2.831], [-1.538, -9.77, 2.831], [-3.077, -7.105, 2.831], [-4.615, -4.441, 2.831], [0.0, -1.776, 2.831], [-3.077, -1.776, 2.831], [1.539, -9.767, 4.73], [0.001, -7.11, 4.724], [-1.537, -4.444, 4.718], [-1.538, -9.765, 4.725], [-3.076, -7.104, 4.724], [-4.616, -4.442, 4.724], [-0.002, -1.775, 4.725], [-3.076, -1.775, 4.716], [-3.075, -8.876, 5.352], [1.536, -6.22, 5.345], [-0.004, -3.554, 5.342], [-0.0, -8.883, 5.358], [-1.534, -6.22, 5.345], [-3.073, -3.551, 5.334], [-4.612, -0.884, 5.339], [-1.543, -0.888, 5.349], [-3.07, -3.545, 7.22], [-4.612, -0.881, 7.226], [-0.007, -3.552, 7.239], [-1.527, -6.22, 7.241], [1.536, -6.222, 7.242], [-3.075, -8.875, 7.25], [-1.548, -0.89, 7.25], [-0.001, -8.882, 7.27], [-4.614, -2.66, 7.826], [-3.071, -5.322, 7.826], [-0.001, -0.003, 7.846], [0.005, -5.325, 7.87], [1.542, -7.995, 7.885], [-1.543, -2.663, 7.875], [-3.084, -0.005, 7.886], [-1.539, -7.988, 7.888], [-4.616, -2.659, 9.696], [-3.066, -5.313, 9.688], [-0.01, -0.016, 9.721], [0.016, -5.318, 9.789], [1.547, -8.008, 9.808], [-1.541, -7.981, 9.816], [-3.101, -0.011, 9.821], [-1.554, -2.66, 9.812], [1.586, -6.207, 10.372], [0.026, -3.525, 10.379], [-3.066, -8.927, 10.407], [-3.112, -3.562, 10.377], [-4.657, -0.921, 10.406], [-0.007, -8.886, 10.428], [-1.546, -6.173, 10.402], [-1.533, -0.87, 10.428], [1.553, -7.918, 12.529], [-1.541, -7.951, 12.56], [0.193, -5.249, 12.521], [-3.117, -0.033, 12.665], [-1.404, -2.63, 12.63], [3.024, -10.592, 12.722], [-2.817, -5.32, 12.603], [-4.428, -2.653, 12.626], [-3.273, -6.967, 15.004], [-1.565, -9.47, 15.054], [-3.685, -4.204, 15.001], [-5.466, -1.536, 15.103], [-0.677, -4.129, 15.103], [-2.376, -1.669, 15.315], [-0.254, -6.943, 15.253], [1.621, -9.572, 15.204], [-0.49, -0.124, 17.54], [0.591, -8.251, 17.828], [-3.988, -2.887, 17.638], [-2.13, -5.391, 17.34], [-3.585, -0.126, 17.503], [-2.515, -8.126, 17.562], [-0.986, -2.859, 17.652], [1.072, -5.494, 17.57], [-1.082, -9.542, 20.128], [-3.999, -6.744, 19.897], [-2.309, -1.414, 19.776], [0.302, -4.226, 19.985], [1.924, -9.527, 20.014], [-0.891, -6.777, 20.055], [-5.231, -1.486, 20.03], [-2.878, -4.169, 20.016]]}, "structure_relaxed_in_r2scan": {"lattice_angstrom": [[-6.153, 0.0, 0.0], [3.077, -10.658, 0.0], [-1.814, 3.622, 37.221]], "species": ["Sc", "Sc", "Sc", "Sc", "Ag", "Ag", "Ag", "Ag", "Ag", "Ag", "Ag", "Sc", "Sc", "Sc", "Sc", "Sc", "C", "C", "C", "C", "C", "C", "C", "C", "Si", "Si", "Si", "Si", "Si", "Si", "Si", "Si", "C", "C", "C", "C", "C", "C", "C", "C", "Si", "Si", "Si", "Si", "Si", "Si", "Si", "Si", "C", "C", "C", "C", "C", "C", "C", "C", "Si", "Si", "Si", "Si", "Si", "Si", "Si", "Si", "C", "C", "C", "C", "C", "C", "C", "C", "Si", "Si", "Si", "Si", "Si", "Si", "Si", "Si", "C", "C", "C", "C", "C", "C", "C", "C", "Si", "Si", "Si", "Si", "Si", "Si", "Si", "Si", "C", "C", "C", "C", "C", "C", "C", "C", "Si", "Si", "Si", "Si", "Si", "Si", "Si", "Si", "C", "C", "C", "C", "C", "C", "C", "C", "Si", "Si", "Si", "Si", "Si", "Si", "Si", "Si", "C", "C", "C", "C", "C", "C", "C", "C", "Si", "Si", "Si", "Si", "Si", "Si", "Si", "Si", "C", "C", "C", "C", "C", "C", "C", "C", "Si", "Si", "Si", "Si", "Si", "Si", "Si", "Si", "Sc", "Sc", "Sc", "Sc", "Sc", "Ag", "Ag", "Ag", "Ag", "Ag", "Sc", "Sc", "Ag", "Ag", "Sc", "Sc", "Ag", "Ag", "Ag", "Ag", "Sc", "Sc", "Sc", "Sc", "Ag", "Ag", "Ag", "Ag", "Sc", "Sc", "Sc", "Sc"], "cartesian_positions_angstrom": [[0.897, -6.535, -14.989], [-1.02, -3.837, -14.879], [-2.964, -9.132, -14.885], [-4.001, -1.217, -14.793], [-0.988, -1.022, -14.742], [-0.06, -9.206, -14.529], [-2.23, -6.414, -14.642], [-4.008, -4.023, -14.526], [-2.09, -2.602, -12.685], [1.717, -7.975, -12.706], [-0.136, -5.34, -12.686], [-4.944, -2.762, -12.046], [-1.393, -7.899, -12.063], [-0.005, -0.066, -12.104], [-3.085, -0.04, -11.997], [-3.118, -5.32, -11.983], [-1.53, -9.748, -10.484], [-4.599, -4.422, -10.414], [-3.041, -7.075, -10.435], [1.556, -9.825, -10.429], [-3.09, -1.764, -10.4], [0.017, -1.774, -10.383], [-1.57, -4.447, -10.385], [-0.012, -7.116, -10.387], [1.509, -6.225, -9.797], [-3.095, -8.856, -9.804], [-0.045, -3.58, -9.761], [0.047, -8.872, -9.764], [-3.07, -3.521, -9.745], [-1.53, -0.939, -9.74], [-4.618, -0.888, -9.746], [-1.512, -6.196, -9.727], [-3.07, -8.878, -7.903], [1.544, -6.213, -7.892], [0.001, -3.553, -7.871], [0.007, -8.891, -7.878], [-1.534, -0.895, -7.857], [-3.076, -3.543, -7.856], [-4.609, -0.872, -7.863], [-1.535, -6.213, -7.846], [1.546, -7.986, -7.253], [-1.534, -7.993, -7.246], [-3.078, -5.324, -7.239], [0.009, -5.328, -7.235], [3.078, -10.649, -7.242], [-4.616, -2.659, -7.238], [-1.536, -2.667, -7.225], [-3.068, 0.0, -7.231], [-1.536, -7.994, -5.351], [-3.077, -5.325, -5.345], [-4.616, -2.658, -5.345], [1.542, -7.99, -5.356], [0.006, -5.326, -5.344], [-1.535, -2.663, -5.338], [-3.073, 0.002, -5.342], [0.001, 0.007, -5.349], [-3.074, -8.879, -4.719], [1.542, -6.215, -4.718], [0.003, -3.551, -4.715], [0.003, -8.88, -4.72], [-1.537, -6.216, -4.721], [-3.077, -3.551, -4.717], [-4.614, -0.884, -4.718], [-1.535, -0.886, -4.716], [-3.077, -8.882, -2.831], [1.538, -6.217, -2.831], [0.0, -3.553, -2.831], [0.0, -8.882, -2.831], [-1.538, -6.217, -2.831], [-3.077, -3.553, -2.831], [-4.615, -0.888, -2.831], [-1.538, -0.888, -2.831], [1.538, -9.77, -2.204], [0.0, -7.105, -2.204], [-1.538, -4.441, -2.204], [-1.538, -9.77, -2.204], [-3.077, -7.105, -2.204], [-4.615, -4.441, -2.204], [0.0, -1.776, -2.204], [-3.077, -1.776, -2.204], [1.538, -9.77, -0.317], [0.0, -7.105, -0.317], [-1.538, -4.441, -0.317], [-1.538, -9.77, -0.317], [-3.077, -7.105, -0.317], [-4.615, -4.441, -0.317], [0.0, -1.776, -0.317], [-3.077, -1.776, -0.317], [-1.538, -7.993, 0.314], [-3.077, -5.329, 0.314], [-4.615, -2.664, 0.314], [1.538, -7.993, 0.314], [0.0, -5.329, 0.314], [-1.538, -2.664, 0.314], [-3.077, 0.0, 0.314], [0.0, 0.0, 0.314], [-1.538, -7.993, 2.206], [-3.077, -5.329, 2.206], [-4.615, -2.664, 2.206], [1.538, -7.993, 2.206], [0.0, -5.329, 2.206], [-1.538, -2.664, 2.206], [-3.077, 0.0, 2.206], [0.0, 0.0, 2.206], [1.538, -9.77, 2.831], [0.0, -7.105, 2.831], [-1.538, -4.441, 2.831], [-1.538, -9.77, 2.831], [-3.077, -7.105, 2.831], [-4.615, -4.441, 2.831], [0.0, -1.776, 2.831], [-3.077, -1.776, 2.831], [1.539, -9.77, 4.725], [0.002, -7.11, 4.72], [-1.538, -4.445, 4.717], [-1.537, -9.767, 4.721], [-3.074, -7.105, 4.721], [-4.616, -4.443, 4.722], [-0.001, -1.776, 4.721], [-3.077, -1.776, 4.714], [-3.074, -8.878, 5.35], [1.538, -6.221, 5.348], [-0.004, -3.553, 5.345], [0.001, -8.882, 5.356], [-1.533, -6.22, 5.348], [-3.074, -3.55, 5.338], [-4.614, -0.886, 5.341], [-1.542, -0.89, 5.348], [-3.072, -3.547, 7.224], [-4.615, -0.886, 7.226], [-0.006, -3.552, 7.237], [-1.528, -6.219, 7.242], [1.54, -6.222, 7.239], [-3.072, -8.879, 7.244], [-1.547, -0.893, 7.242], [0.002, -8.884, 7.259], [-4.615, -2.663, 7.843], [-3.071, -5.322, 7.844], [-0.003, -0.006, 7.853], [0.009, -5.325, 7.874], [1.546, -7.998, 7.882], [-1.543, -2.664, 7.882], [-3.084, -0.005, 7.881], [-1.536, -7.989, 7.887], [-4.616, -2.66, 9.72], [-3.067, -5.318, 9.708], [-0.01, -0.018, 9.729], [0.021, -5.322, 9.781], [1.556, -8.014, 9.796], [-1.536, -7.982, 9.8], [-3.099, 0.0, 9.795], [-1.551, -2.658, 9.811], [1.584, -6.221, 10.386], [0.019, -3.537, 10.384], [-3.057, -8.929, 10.412], [-3.106, -3.571, 10.418], [-4.65, -0.91, 10.432], [-0.004, -8.882, 10.422], [-1.541, -6.178, 10.431], [-1.552, -0.862, 10.43], [1.555, -7.905, 12.533], [-1.509, -7.978, 12.571], [0.278, -5.242, 12.54], [-3.147, -0.076, 12.707], [-1.382, -2.606, 12.599], [3.039, -10.552, 12.742], [-2.658, -5.347, 12.712], [-4.359, -2.682, 12.684], [-3.453, -6.925, 15.069], [-1.725, -9.438, 15.097], [-3.566, -4.14, 15.055], [-5.476, -1.523, 15.108], [-0.627, -4.075, 15.085], [-2.32, -1.627, 15.325], [-0.497, -6.882, 15.265], [1.486, -9.506, 15.219], [-0.52, -0.1, 17.51], [0.584, -8.251, 17.794], [-3.995, -2.89, 17.687], [-2.131, -5.377, 17.364], [-3.598, -0.13, 17.478], [-2.525, -8.124, 17.604], [-1.0, -2.855, 17.652], [1.088, -5.5, 17.512], [-1.115, -9.547, 20.142], [-3.946, -6.738, 19.826], [-2.347, -1.41, 19.765], [0.401, -4.23, 19.954], [1.844, -9.509, 20.022], [-0.824, -6.774, 20.055], [-5.265, -1.46, 20.0], [-2.854, -4.16, 20.023]]}}, {"contact_face": "(111)", "contact_strains_percent": [-2.7, -2.7], "area_angstrom2": 57.4, "formula": "C63Ag16Sc19Si61", "electron_barrier_eV": 1.65, "hole_barrier_eV": 1.26, "interface_energy_J_per_m2": 1.15, "rough_electron_barrier_at_the_opposite_face_eV": 0.93, "k_mesh": [4, 4, 1], "largest_force_eV_per_angstrom": 0.044, "relaxation_settled": true, "thickest_mixed_layer_angstrom": 0.4, "contact_atoms": 35, "contact_atoms_over_3.6_angstrom_from_the_semiconductors": 18, "structure_from_the_learned_potential": {"lattice_angstrom": [[-1.538, 7.993, 0.0], [-6.153, -5.329, 0.0], [-2.242, 1.166, 34.64]], "species": ["Sc", "Sc", "Sc", "Ag", "Ag", "Ag", "Ag", "Sc", "Sc", "Sc", "Sc", "C", "C", "C", "C", "C", "C", "C", "Si", "Si", "Si", "Si", "Si", "Si", "Si", "C", "C", "C", "C", "C", "C", "C", "Si", "Si", "Si", "Si", "Si", "Si", "Si", "C", "C", "C", "C", "C", "C", "C", "Si", "Si", "Si", "Si", "Si", "Si", "Si", "C", "C", "C", "C", "C", "C", "C", "Si", "Si", "Si", "Si", "Si", "Si", "Si", "C", "C", "C", "C", "C", "C", "C", "Si", "Si", "Si", "Si", "Si", "Si", "Si", "C", "C", "C", "C", "C", "C", "C", "Si", "Si", "Si", "Si", "Si", "Si", "Si", "C", "C", "C", "C", "C", "C", "C", "Si", "Si", "Si", "Si", "Si", "Si", "Si", "C", "C", "C", "C", "C", "C", "C", "Si", "Si", "Si", "Si", "Si", "Si", "Si", "C", "C", "C", "C", "C", "C", "Si", "Si", "Si", "Si", "Si", "Sc", "Sc", "C", "Sc", "Ag", "Ag", "Ag", "Sc", "Sc", "Sc", "Ag", "Ag", "Ag", "Sc", "Sc", "Sc", "Ag", "Ag", "Ag", "Sc", "Sc", "Sc", "Ag", "Ag", "Ag"], "cartesian_positions_angstrom": [[-3.492, 2.872, -14.941], [-5.381, -1.677, -14.906], [-2.133, 6.934, -14.903], [-1.229, 1.748, -13.83], [-5.679, 0.927, -13.79], [-4.186, 5.445, -13.708], [-5.143, -2.553, -12.313], [-1.532, 4.474, -12.264], [-3.178, -0.118, -12.016], [-4.521, 2.861, -11.942], [-1.534, 7.883, -11.908], [-4.54, 0.927, -10.468], [-6.15, 3.516, -10.455], [-1.526, 0.81, -10.463], [-3.06, 3.598, -10.416], [-1.538, 6.174, -10.41], [-6.221, -1.745, -10.376], [-3.132, -1.734, -10.406], [-6.176, -3.539, -9.802], [-4.634, 4.51, -9.776], [-4.673, -0.867, -9.776], [-2.994, 1.791, -9.78], [-6.115, 1.708, -9.769], [-1.563, -0.952, -9.741], [-1.561, 4.448, -9.663], [-6.161, -3.557, -7.898], [-4.623, 4.449, -7.881], [-6.145, 1.772, -7.879], [-3.062, 1.778, -7.886], [-4.63, -0.877, -7.878], [-1.539, -0.901, -7.854], [-1.541, 4.444, -7.809], [-4.628, -2.662, -7.248], [-4.608, 2.669, -7.257], [-7.688, 2.666, -7.253], [-3.084, -0.001, -7.246], [-1.533, 2.655, -7.226], [-6.146, 0.006, -7.215], [-3.091, 5.326, -7.21], [-4.613, -2.662, -5.353], [-6.156, 0.004, -5.332], [-3.078, -0.001, -5.354], [-4.614, 2.665, -5.363], [-0.003, 0.002, -5.359], [-1.54, 2.656, -5.341], [-3.08, 5.331, -5.327], [-6.148, -3.553, -4.721], [-1.54, 4.436, -4.715], [-4.613, -0.888, -4.72], [-6.155, 1.784, -4.72], [-1.54, -0.881, -4.718], [-3.083, 1.772, -4.72], [-4.618, 4.438, -4.719], [-6.153, -3.553, -2.831], [-1.538, 4.441, -2.831], [-4.615, -0.888, -2.831], [-6.153, 1.776, -2.831], [-1.538, -0.888, -2.831], [-3.077, 1.776, -2.831], [-4.615, 4.441, -2.831], [-1.538, 0.888, -2.204], [-3.077, 3.553, -2.204], [-6.153, -1.776, -2.204], [-1.538, 6.217, -2.204], [-3.077, -1.776, -2.204], [-4.615, 0.888, -2.204], [-6.153, 3.553, -2.204], [-1.538, 0.888, -0.317], [-3.077, 3.553, -0.317], [-6.153, -1.776, -0.317], [-1.538, 6.217, -0.317], [-3.077, -1.776, -0.317], [-4.615, 0.888, -0.317], [-6.153, 3.553, -0.317], [-4.615, -2.664, 0.314], [-6.153, 0.0, 0.314], [-3.077, 0.0, 0.314], [-4.615, 2.664, 0.314], [0.0, 0.0, 0.314], [-1.538, 2.664, 0.314], [-3.077, 5.329, 0.314], [-4.615, -2.664, 2.206], [-6.153, 0.0, 2.206], [-3.077, 0.0, 2.206], [-4.615, 2.664, 2.206], [0.0, 0.0, 2.206], [-1.538, 2.664, 2.206], [-3.077, 5.329, 2.206], [-1.538, 0.888, 2.831], [-3.077, 3.553, 2.831], [-6.153, -1.776, 2.831], [-1.538, 6.217, 2.831], [-3.077, -1.776, 2.831], [-4.615, 0.888, 2.831], [-6.153, 3.553, 2.831], [-1.545, 0.902, 4.718], [-3.086, 3.556, 4.73], [-6.156, -1.77, 4.726], [-1.532, 6.217, 4.705], [-3.082, -1.769, 4.719], [-4.622, 0.893, 4.725], [-6.168, 3.553, 4.726], [-6.165, -3.542, 5.358], [-1.538, 4.446, 5.348], [-4.619, -0.879, 5.36], [-6.159, 1.776, 5.355], [-1.528, -0.883, 5.31], [-3.087, 1.776, 5.362], [-4.634, 4.444, 5.352], [-1.503, -0.89, 7.166], [-1.532, 4.447, 7.23], [-4.64, 4.441, 7.235], [-6.155, 1.783, 7.253], [-6.17, -3.538, 7.261], [-3.079, 1.771, 7.268], [-4.604, -0.872, 7.268], [-3.087, 5.328, 7.794], [-3.026, -0.02, 7.849], [-7.695, 2.677, 7.871], [-4.617, 2.662, 7.902], [-6.153, 0.009, 7.916], [-4.636, -2.642, 7.908], [-1.569, 2.692, 7.908], [-3.209, 5.439, 9.677], [-4.718, 2.708, 9.754], [-6.235, 0.082, 9.778], [-4.692, -2.669, 9.774], [-1.604, 2.802, 9.774], [-0.185, 0.044, 9.825], [-2.045, -0.682, 9.921], [-4.712, 4.47, 10.317], [-6.182, 1.805, 10.368], [-1.633, 4.598, 10.363], [-6.263, -3.447, 10.358], [-4.864, -1.004, 11.176], [-3.142, 2.113, 11.175], [-2.756, -0.186, 11.576], [-0.59, -0.369, 12.109], [-3.718, 5.17, 12.582], [-0.702, 2.346, 12.933], [-5.558, 1.46, 13.029], [-3.003, 0.066, 13.726], [-5.953, 4.074, 13.668], [-1.225, 4.878, 13.801], [-3.34, 2.886, 14.322], [-1.721, 7.491, 15.052], [-5.005, -1.437, 15.063], [-5.28, 1.337, 15.952], [-0.971, 2.128, 15.802], [-3.787, 5.524, 15.615], [-2.798, 0.098, 16.754], [-5.933, 4.031, 16.671], [-1.317, 4.91, 16.773], [-1.697, 7.674, 17.974], [-3.268, 2.833, 17.881], [-5.077, -1.43, 17.932], [-5.435, 1.214, 19.474], [-0.787, 2.083, 20.032], [-3.806, 5.661, 18.39]]}, "structure_relaxed_in_r2scan": {"lattice_angstrom": [[-1.538, 7.993, 0.0], [-6.153, -5.329, 0.0], [-2.235, 1.19, 34.63]], "species": ["Sc", "Sc", "Sc", "Ag", "Ag", "Ag", "Ag", "Sc", "Sc", "Sc", "Sc", "C", "C", "C", "C", "C", "C", "C", "Si", "Si", "Si", "Si", "Si", "Si", "Si", "C", "C", "C", "C", "C", "C", "C", "Si", "Si", "Si", "Si", "Si", "Si", "Si", "C", "C", "C", "C", "C", "C", "C", "Si", "Si", "Si", "Si", "Si", "Si", "Si", "C", "C", "C", "C", "C", "C", "C", "Si", "Si", "Si", "Si", "Si", "Si", "Si", "C", "C", "C", "C", "C", "C", "C", "Si", "Si", "Si", "Si", "Si", "Si", "Si", "C", "C", "C", "C", "C", "C", "C", "Si", "Si", "Si", "Si", "Si", "Si", "Si", "C", "C", "C", "C", "C", "C", "C", "Si", "Si", "Si", "Si", "Si", "Si", "Si", "C", "C", "C", "C", "C", "C", "C", "Si", "Si", "Si", "Si", "Si", "Si", "Si", "C", "C", "C", "C", "C", "C", "Si", "Si", "Si", "Si", "Si", "Sc", "Sc", "C", "Sc", "Ag", "Ag", "Ag", "Sc", "Sc", "Sc", "Ag", "Ag", "Ag", "Sc", "Sc", "Sc", "Ag", "Ag", "Ag", "Sc", "Sc", "Sc", "Ag", "Ag", "Ag"], "cartesian_positions_angstrom": [[-3.576, 2.83, -14.922], [-5.407, -1.694, -14.942], [-2.189, 6.945, -14.84], [-1.325, 1.735, -13.812], [-5.706, 0.894, -13.814], [-4.236, 5.408, -13.763], [-5.226, -2.506, -12.375], [-1.59, 4.495, -12.34], [-3.207, -0.168, -12.057], [-4.516, 2.865, -11.92], [-1.533, 7.927, -11.871], [-4.547, 0.924, -10.473], [-6.144, 3.521, -10.445], [-1.523, 0.81, -10.443], [-3.055, 3.592, -10.427], [-1.53, 6.186, -10.415], [-6.2, -1.751, -10.368], [-3.117, -1.732, -10.387], [-6.168, -3.524, -9.791], [-4.616, 4.517, -9.776], [-4.661, -0.876, -9.77], [-3.0, 1.786, -9.78], [-6.114, 1.71, -9.764], [-1.554, -0.948, -9.731], [-1.541, 4.448, -9.692], [-6.15, -3.562, -7.891], [-4.616, 4.445, -7.884], [-6.138, 1.769, -7.879], [-3.057, 1.779, -7.885], [-4.618, -0.87, -7.87], [-1.53, -0.897, -7.85], [-1.542, 4.445, -7.829], [-4.616, -2.659, -7.25], [-4.603, 2.668, -7.252], [-7.681, 2.662, -7.244], [-3.072, 0.002, -7.239], [-1.527, 2.66, -7.23], [-6.148, 0.002, -7.218], [-3.082, 5.328, -7.215], [-4.614, -2.664, -5.354], [-6.151, 0.003, -5.336], [-3.074, 0.002, -5.347], [-4.609, 2.665, -5.355], [0.007, -0.001, -5.35], [-1.533, 2.661, -5.343], [-3.08, 5.328, -5.334], [-6.149, -3.554, -4.716], [-1.537, 4.44, -4.713], [-4.612, -0.888, -4.716], [-6.148, 1.779, -4.715], [-1.536, -0.886, -4.716], [-3.074, 1.776, -4.716], [-4.617, 4.44, -4.716], [-6.153, -3.553, -2.831], [-1.538, 4.441, -2.831], [-4.615, -0.888, -2.831], [-6.153, 1.776, -2.831], [-1.538, -0.888, -2.831], [-3.077, 1.776, -2.831], [-4.615, 4.441, -2.831], [-1.538, 0.888, -2.204], [-3.077, 3.553, -2.204], [-6.153, -1.776, -2.204], [-1.538, 6.217, -2.204], [-3.077, -1.776, -2.204], [-4.615, 0.888, -2.204], [-6.153, 3.553, -2.204], [-1.538, 0.888, -0.317], [-3.077, 3.553, -0.317], [-6.153, -1.776, -0.317], [-1.538, 6.217, -0.317], [-3.077, -1.776, -0.317], [-4.615, 0.888, -0.317], [-6.153, 3.553, -0.317], [-4.615, -2.664, 0.314], [-6.153, 0.0, 0.314], [-3.077, 0.0, 0.314], [-4.615, 2.664, 0.314], [0.0, 0.0, 0.314], [-1.538, 2.664, 0.314], [-3.077, 5.329, 0.314], [-4.615, -2.664, 2.206], [-6.153, 0.0, 2.206], [-3.077, 0.0, 2.206], [-4.615, 2.664, 2.206], [0.0, 0.0, 2.206], [-1.538, 2.664, 2.206], [-3.077, 5.329, 2.206], [-1.538, 0.888, 2.831], [-3.077, 3.553, 2.831], [-6.153, -1.776, 2.831], [-1.538, 6.217, 2.831], [-3.077, -1.776, 2.831], [-4.615, 0.888, 2.831], [-6.153, 3.553, 2.831], [-1.54, 0.892, 4.712], [-3.08, 3.55, 4.721], [-6.15, -1.778, 4.723], [-1.53, 6.211, 4.702], [-3.078, -1.778, 4.714], [-4.616, 0.888, 4.724], [-6.164, 3.549, 4.719], [-6.16, -3.552, 5.36], [-1.536, 4.438, 5.343], [-4.612, -0.886, 5.358], [-6.157, 1.774, 5.356], [-1.525, -0.891, 5.307], [-3.078, 1.772, 5.356], [-4.627, 4.435, 5.343], [-1.502, -0.901, 7.162], [-1.536, 4.44, 7.222], [-4.637, 4.432, 7.222], [-6.158, 1.776, 7.253], [-6.175, -3.546, 7.262], [-3.08, 1.767, 7.258], [-4.61, -0.886, 7.26], [-3.089, 5.318, 7.79], [-3.03, -0.027, 7.834], [-7.695, 2.669, 7.866], [-4.619, 2.656, 7.896], [-6.156, -0.001, 7.908], [-4.634, -2.656, 7.9], [-1.572, 2.687, 7.905], [-3.218, 5.431, 9.664], [-4.704, 2.697, 9.754], [-6.232, 0.072, 9.767], [-4.683, -2.675, 9.772], [-1.599, 2.8, 9.768], [-0.186, 0.041, 9.828], [-2.018, -0.708, 9.926], [-4.7, 4.465, 10.33], [-6.154, 1.781, 10.381], [-1.643, 4.598, 10.391], [-6.265, -3.441, 10.364], [-4.873, -1.011, 11.17], [-3.128, 2.106, 11.174], [-2.717, -0.254, 11.596], [-0.526, -0.321, 12.089], [-3.701, 5.242, 12.552], [-0.627, 2.351, 12.931], [-5.546, 1.488, 12.978], [-3.007, 0.071, 13.701], [-5.886, 4.084, 13.687], [-1.194, 4.892, 13.786], [-3.303, 2.904, 14.242], [-1.731, 7.531, 15.011], [-4.997, -1.428, 15.048], [-5.281, 1.38, 15.905], [-0.994, 2.177, 15.824], [-3.757, 5.535, 15.688], [-2.83, 0.098, 16.728], [-5.94, 4.048, 16.695], [-1.274, 4.959, 16.764], [-1.78, 7.706, 17.948], [-3.306, 2.845, 17.916], [-5.067, -1.425, 17.894], [-5.474, 1.219, 19.335], [-0.848, 2.099, 20.036], [-3.859, 5.665, 18.46]]}}, {"contact_face": "(111)", "contact_strains_percent": [-4.5, -4.5], "area_angstrom2": 73.8, "formula": "C81Ag23Sc25Si84", "electron_barrier_eV": 1.1, "hole_barrier_eV": 1.81, "interface_energy_J_per_m2": 0.94, "rough_electron_barrier_at_the_opposite_face_eV": 0.94, "k_mesh": [4, 4, 1], "largest_force_eV_per_angstrom": 0.062, "relaxation_settled": true, "thickest_mixed_layer_angstrom": 1.9, "contact_atoms": 48, "contact_atoms_over_3.6_angstrom_from_the_semiconductors": 24, "structure_from_the_learned_potential": {"lattice_angstrom": [[9.23, 0.0, 0.0], [-4.615, 7.993, 0.0], [-0.676, -0.716, 36.474]], "species": ["Ag", "Ag", "Ag", "Ag", "Sc", "Ag", "Sc", "Ag", "Ag", "Ag", "Si", "Sc", "Sc", "Sc", "Si", "Sc", "Sc", "Sc", "C", "C", "C", "C", "C", "C", "C", "C", "C", "Si", "Si", "Si", "Si", "Si", "Si", "Si", "Si", "Si", "C", "C", "C", "C", "C", "C", "C", "C", "C", "Si", "Si", "Si", "Si", "Si", "Si", "Si", "Si", "Si", "C", "C", "C", "C", "C", "C", "C", "C", "C", "Si", "Si", "Si", "Si", "Si", "Si", "Si", "Si", "Si", "C", "C", "C", "C", "C", "C", "C", "C", "C", "Si", "Si", "Si", "Si", "Si", "Si", "Si", "Si", "Si", "C", "C", "C", "C", "C", "C", "C", "C", "C", "Si", "Si", "Si", "Si", "Si", "Si", "Si", "Si", "Si", "C", "C", "C", "C", "C", "C", "C", "C", "C", "Si", "Si", "Si", "Si", "Si", "Si", "Si", "Si", "Si", "C", "C", "C", "C", "C", "C", "C", "C", "C", "Si", "Si", "Si", "Si", "Si", "Si", "Si", "Si", "Si", "C", "C", "C", "C", "C", "C", "C", "C", "C", "Si", "Si", "Si", "Si", "Si", "Si", "Si", "Si", "Si", "C", "C", "C", "C", "C", "C", "C", "C", "C", "Si", "Si", "Si", "Si", "Si", "Si", "Si", "Si", "Si", "Sc", "Ag", "Si", "Sc", "Ag", "Sc", "Ag", "Sc", "Sc", "Ag", "Ag", "Ag", "Ag", "Sc", "Sc", "Sc", "Sc", "Ag", "Ag", "Ag", "Ag", "Sc", "Sc", "Sc", "Sc", "Ag", "Ag", "Ag", "Ag", "Sc", "Sc", "Sc", "Sc"], "cartesian_positions_angstrom": [[-2.756, 7.496, -15.876], [2.248, 7.524, -15.76], [3.512, 3.158, -15.407], [-0.215, 6.426, -14.869], [4.377, 5.863, -14.929], [-0.11, 3.483, -14.604], [6.165, 1.999, -14.568], [-0.109, 0.79, -13.942], [-2.41, 4.815, -13.854], [3.17, 0.851, -13.932], [2.101, 4.872, -13.81], [2.668, 7.235, -12.353], [4.514, 3.955, -12.321], [-3.024, 7.13, -12.228], [4.947, 0.973, -12.256], [1.63, 2.546, -12.073], [-0.024, 5.494, -12.023], [7.519, 2.56, -11.909], [0.001, 3.553, -10.556], [1.528, 6.248, -10.443], [3.099, 3.52, -10.456], [4.625, 6.225, -10.444], [1.561, 0.864, -10.433], [-1.546, 6.257, -10.436], [7.66, 0.87, -10.403], [6.124, 3.536, -10.401], [4.63, 0.896, -10.361], [1.584, 4.46, -9.824], [0.004, 1.716, -9.795], [-1.589, 4.476, -9.795], [3.098, 1.759, -9.763], [0.001, 7.136, -9.749], [3.084, 7.103, -9.729], [4.618, 4.45, -9.728], [6.131, 1.765, -9.699], [-3.072, 7.111, -9.677], [1.534, 4.438, -7.914], [-0.0, 1.781, -7.897], [-1.533, 4.44, -7.898], [-0.002, 7.106, -7.865], [3.078, 1.773, -7.872], [3.073, 7.102, -7.854], [4.609, 4.44, -7.855], [-3.077, 7.105, -7.826], [6.154, 1.776, -7.836], [1.538, 2.666, -7.255], [0.002, 5.326, -7.252], [-1.533, 2.668, -7.241], [3.067, 5.324, -7.235], [-0.008, 0.007, -7.226], [-3.074, 5.319, -7.226], [4.61, 2.661, -7.22], [6.149, -0.003, -7.217], [3.085, 0.005, -7.216], [-0.003, 0.003, -5.344], [7.694, 2.666, -5.351], [6.154, 5.326, -5.344], [-1.538, 7.994, -5.336], [1.536, 2.666, -5.359], [0.0, 5.326, -5.357], [1.537, 7.992, -5.336], [4.612, 2.665, -5.338], [3.072, 5.327, -5.348], [3.075, 7.104, -4.714], [6.154, 1.778, -4.717], [4.613, 4.44, -4.715], [-3.078, 7.105, -4.715], [0.001, 1.779, -4.718], [-1.536, 4.44, -4.718], [-0.0, 7.102, -4.716], [3.074, 1.778, -4.715], [1.536, 4.439, -4.72], [3.077, 7.105, -2.831], [6.153, 1.776, -2.831], [4.615, 4.441, -2.831], [-3.077, 7.105, -2.831], [0.0, 1.776, -2.831], [-1.538, 4.441, -2.831], [0.0, 7.105, -2.831], [3.077, 1.776, -2.831], [1.538, 4.441, -2.831], [1.538, 6.217, -2.204], [4.615, 0.888, -2.204], [3.077, 3.553, -2.204], [4.615, 6.217, -2.204], [7.692, 0.888, -2.204], [6.153, 3.553, -2.204], [-1.538, 6.217, -2.204], [1.538, 0.888, -2.204], [0.0, 3.553, -2.204], [1.538, 6.217, -0.317], [4.615, 0.888, -0.317], [3.077, 3.553, -0.317], [4.615, 6.217, -0.317], [7.692, 0.888, -0.317], [6.153, 3.553, -0.317], [-1.538, 6.217, -0.317], [1.538, 0.888, -0.317], [0.0, 3.553, -0.317], [0.0, 0.0, 0.314], [7.692, 2.664, 0.314], [6.153, 5.329, 0.314], [-1.538, 7.993, 0.314], [1.538, 2.664, 0.314], [0.0, 5.329, 0.314], [1.538, 7.993, 0.314], [4.615, 2.664, 0.314], [3.077, 5.329, 0.314], [0.0, 0.0, 2.206], [7.692, 2.664, 2.206], [6.153, 5.329, 2.206], [-1.538, 7.993, 2.206], [1.538, 2.664, 2.206], [0.0, 5.329, 2.206], [1.538, 7.993, 2.206], [4.615, 2.664, 2.206], [3.077, 5.329, 2.206], [1.538, 6.217, 2.831], [4.615, 0.888, 2.831], [3.077, 3.553, 2.831], [4.615, 6.217, 2.831], [7.692, 0.888, 2.831], [6.153, 3.553, 2.831], [-1.538, 6.217, 2.831], [1.538, 0.888, 2.831], [0.0, 3.553, 2.831], [1.537, 6.221, 4.728], [4.613, 0.891, 4.722], [3.079, 3.552, 4.723], [4.615, 6.22, 4.728], [7.696, 0.89, 4.722], [6.153, 3.55, 4.717], [-1.54, 6.222, 4.724], [1.541, 0.883, 4.725], [-0.001, 3.551, 4.721], [3.076, 7.112, 5.35], [6.154, 1.771, 5.339], [4.62, 4.442, 5.342], [-3.078, 7.102, 5.36], [0.01, 1.774, 5.346], [-1.544, 4.445, 5.334], [-0.003, 7.113, 5.348], [3.072, 1.776, 5.35], [1.538, 4.438, 5.339], [-1.549, 4.448, 7.219], [6.157, 1.769, 7.231], [1.538, 4.44, 7.228], [4.624, 4.444, 7.235], [0.022, 1.772, 7.242], [3.068, 1.776, 7.252], [-0.009, 7.119, 7.248], [3.076, 7.117, 7.254], [-3.081, 7.097, 7.274], [-1.522, 2.668, 7.813], [4.615, 2.663, 7.837], [-0.008, 5.33, 7.826], [3.079, 5.329, 7.835], [1.532, 7.993, 7.884], [1.542, 2.677, 7.893], [-1.553, 7.998, 7.887], [-4.611, 7.998, 7.892], [6.155, 5.32, 7.902], [-1.492, 2.67, 9.665], [4.622, 2.655, 9.715], [-0.022, 5.332, 9.694], [3.082, 5.329, 9.707], [-1.583, 8.003, 9.811], [1.55, 2.7, 9.837], [1.52, 7.986, 9.824], [-4.606, 8.002, 9.825], [6.151, 5.303, 9.867], [6.207, 1.832, 10.312], [4.569, 4.402, 10.397], [-1.497, 4.385, 10.409], [1.525, 4.52, 10.384], [3.104, 7.074, 10.389], [-0.08, 7.068, 10.385], [-0.015, 1.802, 10.445], [3.104, 1.786, 10.448], [-3.09, 7.101, 10.515], [1.461, 7.938, 12.335], [4.432, 2.682, 12.604], [7.103, 2.334, 12.555], [1.458, 2.825, 12.643], [3.062, 5.379, 12.572], [6.212, 5.046, 12.707], [-0.025, 5.393, 12.652], [9.019, 0.16, 12.792], [3.046, 0.044, 12.888], [-0.776, 3.049, 14.546], [1.443, 6.686, 14.775], [-3.304, 6.839, 14.916], [3.574, 2.698, 15.138], [6.074, 1.517, 15.105], [3.717, 5.401, 15.412], [-0.951, 5.64, 15.47], [1.288, 1.432, 15.667], [8.187, 0.09, 16.507], [5.995, 4.097, 16.454], [3.683, 0.244, 16.736], [1.356, 4.179, 16.431], [3.622, 3.053, 17.999], [1.419, 6.769, 17.697], [-0.925, 2.825, 17.446], [-3.389, 6.765, 17.704], [5.935, 1.526, 18.147], [3.64, 5.669, 18.874], [1.4, 1.49, 18.581], [-1.009, 5.537, 18.301], [0.904, 4.101, 19.803], [3.684, 0.078, 19.637], [6.405, 3.936, 19.813], [8.207, 0.593, 19.763]]}, "structure_relaxed_in_r2scan": {"lattice_angstrom": [[9.23, 0.0, 0.0], [-4.615, 7.993, 0.0], [-0.656, -0.637, 36.552]], "species": ["Ag", "Ag", "Ag", "Ag", "Sc", "Ag", "Sc", "Ag", "Ag", "Ag", "Si", "Sc", "Sc", "Sc", "Si", "Sc", "Sc", "Sc", "C", "C", "C", "C", "C", "C", "C", "C", "C", "Si", "Si", "Si", "Si", "Si", "Si", "Si", "Si", "Si", "C", "C", "C", "C", "C", "C", "C", "C", "C", "Si", "Si", "Si", "Si", "Si", "Si", "Si", "Si", "Si", "C", "C", "C", "C", "C", "C", "C", "C", "C", "Si", "Si", "Si", "Si", "Si", "Si", "Si", "Si", "Si", "C", "C", "C", "C", "C", "C", "C", "C", "C", "Si", "Si", "Si", "Si", "Si", "Si", "Si", "Si", "Si", "C", "C", "C", "C", "C", "C", "C", "C", "C", "Si", "Si", "Si", "Si", "Si", "Si", "Si", "Si", "Si", "C", "C", "C", "C", "C", "C", "C", "C", "C", "Si", "Si", "Si", "Si", "Si", "Si", "Si", "Si", "Si", "C", "C", "C", "C", "C", "C", "C", "C", "C", "Si", "Si", "Si", "Si", "Si", "Si", "Si", "Si", "Si", "C", "C", "C", "C", "C", "C", "C", "C", "C", "Si", "Si", "Si", "Si", "Si", "Si", "Si", "Si", "Si", "C", "C", "C", "C", "C", "C", "C", "C", "C", "Si", "Si", "Si", "Si", "Si", "Si", "Si", "Si", "Si", "Sc", "Ag", "Si", "Sc", "Ag", "Sc", "Ag", "Sc", "Sc", "Ag", "Ag", "Ag", "Ag", "Sc", "Sc", "Sc", "Sc", "Ag", "Ag", "Ag", "Ag", "Sc", "Sc", "Sc", "Sc", "Ag", "Ag", "Ag", "Ag", "Sc", "Sc", "Sc", "Sc"], "cartesian_positions_angstrom": [[-2.716, 7.48, -15.816], [2.2, 7.538, -15.927], [3.949, 3.414, -15.674], [-0.221, 6.45, -14.896], [4.356, 6.072, -14.796], [-0.156, 3.535, -14.588], [6.175, 1.885, -14.546], [-0.103, 0.844, -13.858], [-2.449, 4.84, -13.821], [3.149, 1.184, -14.044], [2.131, 4.769, -13.842], [2.719, 7.195, -12.334], [4.529, 3.989, -12.348], [-2.952, 7.2, -12.316], [4.893, 0.891, -12.279], [1.612, 2.569, -12.046], [-0.013, 5.496, -12.059], [7.515, 2.547, -11.912], [-0.012, 3.548, -10.535], [1.524, 6.235, -10.427], [3.085, 3.517, -10.443], [4.606, 6.218, -10.445], [1.559, 0.864, -10.427], [-1.542, 6.25, -10.44], [7.658, 0.868, -10.39], [6.12, 3.531, -10.4], [4.631, 0.891, -10.359], [1.575, 4.457, -9.814], [0.003, 1.708, -9.793], [-1.592, 4.476, -9.806], [3.097, 1.753, -9.765], [-0.004, 7.129, -9.755], [3.081, 7.093, -9.723], [4.604, 4.452, -9.74], [6.122, 1.759, -9.702], [-3.089, 7.099, -9.723], [1.531, 4.433, -7.902], [-0.002, 1.778, -7.891], [-1.538, 4.438, -7.898], [-0.004, 7.104, -7.86], [3.077, 1.768, -7.866], [3.07, 7.099, -7.847], [4.606, 4.437, -7.857], [-3.082, 7.1, -7.849], [6.15, 1.774, -7.831], [1.538, 2.661, -7.254], [-0.002, 5.324, -7.255], [-1.536, 2.666, -7.246], [3.066, 5.32, -7.235], [-0.006, 0.001, -7.233], [-3.078, 5.321, -7.237], [4.606, 2.661, -7.226], [6.146, -0.005, -7.222], [3.076, -0.002, -7.23], [-0.003, 0.002, -5.342], [7.693, 2.666, -5.348], [6.153, 5.325, -5.344], [-1.54, 7.992, -5.338], [1.536, 2.664, -5.352], [-0.002, 5.325, -5.353], [1.535, 7.991, -5.334], [4.611, 2.664, -5.336], [3.07, 5.325, -5.342], [3.074, 7.104, -4.717], [6.153, 1.777, -4.718], [4.612, 4.439, -4.717], [-3.078, 7.104, -4.719], [-0.001, 1.779, -4.72], [-1.537, 4.439, -4.72], [-0.002, 7.101, -4.718], [3.073, 1.776, -4.718], [1.534, 4.437, -4.72], [3.077, 7.105, -2.831], [6.153, 1.776, -2.831], [4.615, 4.441, -2.831], [-3.077, 7.105, -2.831], [0.0, 1.776, -2.831], [-1.538, 4.441, -2.831], [0.0, 7.105, -2.831], [3.077, 1.776, -2.831], [1.538, 4.441, -2.831], [1.538, 6.217, -2.204], [4.615, 0.888, -2.204], [3.077, 3.553, -2.204], [4.615, 6.217, -2.204], [7.692, 0.888, -2.204], [6.153, 3.553, -2.204], [-1.538, 6.217, -2.204], [1.538, 0.888, -2.204], [0.0, 3.553, -2.204], [1.538, 6.217, -0.317], [4.615, 0.888, -0.317], [3.077, 3.553, -0.317], [4.615, 6.217, -0.317], [7.692, 0.888, -0.317], [6.153, 3.553, -0.317], [-1.538, 6.217, -0.317], [1.538, 0.888, -0.317], [0.0, 3.553, -0.317], [0.0, 0.0, 0.314], [7.692, 2.664, 0.314], [6.153, 5.329, 0.314], [-1.538, 7.993, 0.314], [1.538, 2.664, 0.314], [0.0, 5.329, 0.314], [1.538, 7.993, 0.314], [4.615, 2.664, 0.314], [3.077, 5.329, 0.314], [0.0, 0.0, 2.206], [7.692, 2.664, 2.206], [6.153, 5.329, 2.206], [-1.538, 7.993, 2.206], [1.538, 2.664, 2.206], [0.0, 5.329, 2.206], [1.538, 7.993, 2.206], [4.615, 2.664, 2.206], [3.077, 5.329, 2.206], [1.538, 6.217, 2.831], [4.615, 0.888, 2.831], [3.077, 3.553, 2.831], [4.615, 6.217, 2.831], [7.692, 0.888, 2.831], [6.153, 3.553, 2.831], [-1.538, 6.217, 2.831], [1.538, 0.888, 2.831], [0.0, 3.553, 2.831], [1.538, 6.219, 4.718], [4.614, 0.893, 4.716], [3.079, 3.554, 4.717], [4.613, 6.217, 4.718], [7.696, 0.89, 4.717], [6.154, 3.55, 4.715], [-1.537, 6.219, 4.716], [1.541, 0.883, 4.719], [-0.001, 3.552, 4.717], [3.074, 7.111, 5.348], [6.157, 1.773, 5.346], [4.621, 4.441, 5.346], [-3.078, 7.096, 5.35], [0.009, 1.776, 5.348], [-1.544, 4.443, 5.342], [0.002, 7.114, 5.343], [3.073, 1.78, 5.348], [1.539, 4.438, 5.34], [-1.545, 4.444, 7.224], [6.164, 1.769, 7.236], [1.54, 4.44, 7.223], [4.624, 4.439, 7.234], [0.02, 1.775, 7.237], [3.068, 1.782, 7.239], [-0.002, 7.122, 7.227], [3.075, 7.114, 7.238], [-3.079, 7.087, 7.241], [-1.517, 2.668, 7.846], [4.619, 2.657, 7.849], [-0.003, 5.339, 7.823], [3.081, 5.33, 7.841], [1.536, 7.991, 7.892], [1.541, 2.68, 7.902], [-1.556, 7.996, 7.857], [-4.605, 7.99, 7.869], [6.155, 5.318, 7.909], [-1.485, 2.671, 9.713], [4.632, 2.642, 9.726], [-0.009, 5.356, 9.68], [3.089, 5.335, 9.715], [-1.588, 8.003, 9.733], [1.55, 2.704, 9.84], [1.531, 7.988, 9.825], [-4.59, 7.986, 9.755], [6.154, 5.308, 9.864], [6.216, 1.827, 10.356], [4.571, 4.398, 10.406], [-1.466, 4.421, 10.433], [1.525, 4.539, 10.399], [3.141, 7.091, 10.395], [-0.107, 7.099, 10.371], [-0.0, 1.746, 10.447], [3.093, 1.754, 10.446], [-3.077, 7.122, 10.52], [1.476, 7.788, 12.32], [4.333, 2.697, 12.571], [6.912, 2.227, 12.694], [1.382, 2.778, 12.575], [3.085, 5.311, 12.706], [6.238, 4.998, 12.707], [-0.06, 5.333, 12.668], [8.994, 0.183, 12.906], [3.037, 0.044, 12.982], [-0.868, 2.96, 14.638], [1.411, 6.636, 14.795], [-3.327, 6.821, 14.963], [3.492, 2.776, 15.078], [5.915, 1.493, 15.219], [3.691, 5.425, 15.548], [-0.962, 5.611, 15.513], [1.307, 1.444, 15.65], [8.165, 0.169, 16.34], [6.025, 4.116, 16.479], [3.663, 0.211, 16.783], [1.312, 4.155, 16.668], [3.722, 3.01, 17.908], [1.49, 6.79, 17.73], [-0.984, 2.791, 17.565], [-3.473, 6.779, 17.798], [5.955, 1.46, 18.363], [3.626, 5.523, 19.058], [1.429, 1.571, 18.587], [-0.989, 5.556, 18.336], [0.924, 4.106, 19.892], [3.628, 0.123, 19.655], [6.354, 3.989, 19.968], [8.317, 0.631, 19.962]]}}], "notes_on_the_results": {"notes": ["in 1 of its 3 cells the two crystals have mixed, so the interface isn't abrupt: the barrier there is that of the mixed layer found, and not of the contact's own crystal and face, and the interface energy includes the heat of that reaction, as far as this thin cell and short search let it go", "the search could add or remove atoms at the chemical potentials given, as if from a reservoir, and the interface energy includes what that gained; had the two crystals been their only source, with pure elements left over, the same cells would give 1.14 J/m², or less if those elements reacted in turn"]}, "run_times": ["structure search with the learned potential PET-MAD, 3 runs (159 to 213 atoms): 541 to 1,197 s each on 16 vCPUs (AMD EPYC).", "r²SCAN relaxation in our DFT code, 3 runs (159 to 213 atoms): 249 to 573 s each on 16 vCPUs (Intel Xeon).", "r²SCAN single point in our DFT code (192 atoms): 1,114 s on 16 vCPUs (Intel Xeon).", "r²SCAN single point in our DFT code, 2 runs (159 to 213 atoms): 175 to 410 s each on 16 vCPUs (Intel Xeon)."]}